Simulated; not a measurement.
{"formula": "CdIn4Sb4Se", "space_group": "R3m", "property": "Seebeck coefficient against doping and temperature", "of": {"carriers": "holes"}, "method": {"name": "Boltzmann equation at a constant relaxation time, on r²SCAN's bands with spin–orbit coupling and without rVV10", "program": "The DFT code and BoltzTraP2 26.3.1", "known_error": "In our tests on six undoped semimetals at 300 K, it had the wrong sign in four, and missed the measured coefficients by 9 to 177 μV/K. In later tests with the DFT code on ScAs and WSi₂, whose bands overlap by over 1 eV, it had the right signs, and missed their small coefficients by up to 7 μV/K. In our tests on 18 doped crystals with gaps under 1 eV in r²SCAN, it missed 76 measured coefficients by 24 μV/K in the median, and nine in ten by under 100. Our checks add no k-points between the lines that a note describes, so a value can occasionally be off by several times what they show, above all where many bands cross near an edge, as in a supercell."}, "notes": ["The undoped values hang on the gap, and the coefficient above all on the assumption that electrons and holes have the same relaxation time.", "Each mass is that of one parabolic band with as many holes and the same conductivity or Seebeck coefficient. Those are of the holes alone, and count the undoped crystal's own among them.", "The values without an axis are for grains of all orientations side by side.", "While one sign of carrier conducts, the coefficient depends on how the relaxation time changes with energy, and not on its length. The second set of values has scattering in proportion to the density of states, which in doped crystals missed measurements by more, nearly always falling short, and sometimes had the wrong sign.", "Doping only moves the Fermi level in the static crystal's bands, which is crude at 10²¹ per cm³. Phonon drag and polarons are left out, and whether the crystal can be so doped or so heated isn't calculated."], "caution": "Some of these results are doubtful; see the notes after them.", "structure": {"cell": {"a": 4.57, "c": 55.59}, "sites": [["Cd", "3a", 0, 0, 0], ["In", "3a", 0, 0, 0.1983], ["In", "3a", 0, 0, 0.3957], ["In", "3a", 0, 0, 0.5997], ["In", "3a", 0, 0, 0.7968], ["Sb", "3a", 0, 0, 0.1473], ["Sb", "3a", 0, 0, 0.5487], ["Sb", "3a", 0, 0, 0.7458], ["Sb", "3a", 0, 0, 0.9501], ["Se", "3a", 0, 0, 0.3484]], "relaxed_in": "r²SCAN+rVV10", "starting_structure": "a calculated one, made by putting other elements into a structure from the Materials Project or the Crystallography Open Database and relaxing it with the learned potential PET-OMat"}, "values": {"net_doping_per_cm3": [1e+18, 1e+19, 1e+20, 1e+21], "seebeck_coefficient_microvolt_per_K": {"300 K": [55, 93, 42, null], "600 K": [-26, 97, 92, null], "900 K": [-52, 30, 134, null]}, "seebeck_coefficient_with_scattering_by_density_of_states_microvolt_per_K": {"300 K": [-98, -11, -2, null], "600 K": [-71, -94, -28, null], "900 K": [-56, -79, -70, null]}, "seebeck_coefficient_by_axis_microvolt_per_K": {"a": {"300 K": [68, 94, 42, null], "600 K": [-1, 112, 92, null], "900 K": [-25, 60, 135, null]}, "c": {"300 K": [-37, 81, 67, null], "600 K": [-133, -31, 98, null], "900 K": [-146, -125, 120, null]}}, "conductivity_over_relaxation_time_1e18_per_ohm_m_s": {"300 K": [0.48, 1.5, 4.7, null], "600 K": [1.1, 1.3, 4.7, null], "900 K": [1.8, 1.7, 4.6, null]}, "conductivity_over_relaxation_time_by_axis_1e18_per_ohm_m_s": {"a": {"300 K": [0.63, 2.0, 6.9, null], "600 K": [1.3, 1.7, 6.8, null], "900 K": [2.1, 2.1, 6.5, null]}, "c": {"300 K": [0.17, 0.41, 0.43, null], "600 K": [0.6, 0.41, 0.66, null], "900 K": [1.2, 0.82, 0.83, null]}}, "undoped_seebeck_coefficient_microvolt_per_K": {"300 K": -26, "600 K": -46, "900 K": -60}, "undoped_seebeck_coefficient_with_scattering_by_density_of_states_microvolt_per_K": {"300 K": -86, "600 K": -64, "900 K": -53}, "undoped_seebeck_coefficient_by_axis_microvolt_per_K": {"a": {"300 K": -11, "600 K": -23, "900 K": -35}, "c": {"300 K": -110, "600 K": -138, "900 K": -146}}, "undoped_conductivity_over_relaxation_time_1e18_per_ohm_m_s": {"300 K": 0.48, "600 K": 1.1, "900 K": 1.9}, "undoped_conductivity_over_relaxation_time_by_axis_1e18_per_ohm_m_s": {"a": {"300 K": 0.61, "600 K": 1.3, "900 K": 2.1}, "c": {"300 K": 0.22, "600 K": 0.68, "900 K": 1.3}}, "undoped_carriers_of_each_sign_per_cm3": {"300 K": 6.5e+17, "600 K": 2.3e+18, "900 K": 5.7e+18}, "fermi_level_below_the_valence_band_top_eV": {"300 K": [-0.01, 0.07, 0.23, null], "600 K": [-0.05, 0.02, 0.21, null], "900 K": [-0.09, -0.03, 0.17, null]}, "conductivity_mass_in_electron_masses": {"300 K": [0.14, 0.19, 0.6, null], "600 K": [0.26, 0.3, 0.6, null], "900 K": [0.4, 0.42, 0.62, null]}, "seebeck_mass_in_electron_masses": {"300 K": [0.18, 0.17, 0.31, null], "600 K": [0.2, 0.21, 0.36, null], "900 K": [0.27, 0.28, 0.41, null]}, "highest_power_factor_over_relaxation_time_1e10_W_per_m_K2_s": {"300 K": 2.6, "600 K": 7.7, "900 K": 14}, "doping_at_that_power_factor_per_cm3": {"300 K": 3e+20, "600 K": 4e+20, "900 K": 5e+20}, "seebeck_coefficient_at_that_power_factor_microvolt_per_K": {"300 K": 45, "600 K": 75, "900 K": 95}, "with_a_coefficient_of_at_least_100_microvolt_per_K": {"highest_power_factor_over_relaxation_time_1e10_W_per_m_K2_s": {"300 K": 1.4, "600 K": 3.1, "900 K": 14}, "doping_at_that_power_factor_per_cm3": {"300 K": 7e+18, "600 K": 5e+19, "900 K": 4e+20}, "seebeck_coefficient_at_that_power_factor_microvolt_per_K": {"300 K": 107, "600 K": 101, "900 K": 101}}, "gap_of_these_bands_eV": 0.0}, "ground_state": {"method": "r²SCAN+rVV10", "program": "dft", "energy_above_hull_meV_per_atom": 18, "magnetic_order": "none"}, "notes_on_the_results": {"notes": ["The undoped crystal's own electrons and holes change the coefficient by 10 μV/K or more up to 10¹⁸ per cm³ at 300 K, up to 10¹⁹ at 600 K and up to 10²⁰ at 900 K, and the second set's often at heavier doping and lower temperature too. Those values, of which some even have their sign reversed, hang on the gap, and on giving electrons and holes the same relaxation time. r²SCAN can close a real gap. HSE06 gives these bands a gap of 0.09 eV.", "The bands have next to no gap or overlap, against a gap of 0.08 eV without spin–orbit coupling. A narrow gap or an overlap can change much with the method, and these results with it.", "The sums count the calculated bands' states within 1.2 eV of the band edges, with BoltzTraP2's limit on the Fermi function's argument (fd._FD_XMAX) set to 60. For the second set, our script finds the mean squared velocity at each energy in bins of 0.005 meV, on up to eight randomly shifted k-meshes.", "BoltzTraP2 interpolated the bands from 190 k-points that symmetry leaves distinct, and misses further points near the edges by about 2 meV. The crystal's lattice planes lie up to 18.5 Å apart, so each k-point near a band edge was put on a line of 16 across the zone, at right angles to those planes. As a check, the sums were repeated with lines of half as many, and with a Fourier series that is smoother from one line to the next, and on a coarser mesh of the interpolated bands, each time with other random shifts. That changes the given tables of Seebeck coefficients and conductivities by 5% or less, with a coefficient's size taken as at least 86 μV/K and at most 500.", "A null Seebeck coefficient at one doping is where the Fermi level would lie over 0.5 eV beyond the gap, which wasn't calculated.", "The highest power factor is sought among the dopings of 10¹⁷ to 10²¹ per cm³ that give the coefficient the carriers' own sign, and leave the Fermi level within 0.5 eV of the gap. At 300, 600 and 900 K its coefficient is under 100 μV/K in size, so the carriers' own conduction of heat would leave a poor thermoelectric.", "The remaining notes are on the crystal's structure and ground state.", "In r²SCAN+rVV10, a gap as narrow as this crystal's is often half the real one, or less."]}, "run_times": {"this_property": ["r²SCAN single point, 2 runs (10 atoms): 6 s (25 k-points) and 20 s (289 k-points) on 4 vCPUs (AMD EPYC).", "r²SCAN single point with band energies (10 atoms, 169 k-points, bands at 88 k-points): 12 s on 16 vCPUs (AMD EPYC).", "r²SCAN single point with band energies, 2 runs (10 atoms, 169 k-points, bands at 3 k-points): 14 s each on 4 vCPUs (AMD EPYC).", "r²SCAN+SOC single point with band energies, 5 runs (10 atoms, 196 k-points): from 29 s (bands at 10 k-points) to 4.0 min (bands at 128 k-points) on 16 vCPUs, summing to 6.9 min.", "BoltzTraP2, band interpolation and Boltzmann transport, 4 runs (10 atoms, 26 bands): from 33 s (114 irreducible k-points) to 40 s (190 irreducible k-points) on 4 vCPUs (AMD EPYC), summing to 2.4 min.", "Together these used 2.1 vCPU-hours."]}}